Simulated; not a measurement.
{"formula": "La2Co2Ge2N", "space_group": "C2/m", "property": "orbital make-up of the electronic states", "method": {"name": "r²SCAN, with Löwdin's projections of the states", "program": "our DFT code", "known_error": "In our tests on 61 crystals, our DFT code and VASP agreed within 0.05 eV on a centre and 1 point on a share nine times in ten, but another choice of orbitals often changes a share by 10 to 60% of itself, and typically moves a centre by 0.1 eV, or by 0.3 for an early metal's d and 0.7 for a metal's p."}, "notes": ["Our DFT code projects the states on free atoms' orbitals, made orthogonal by Löwdin's method, and our own script averages over energy, so counts and shares are approximate.", "A shell's centre is the mean energy of the middle 80% of its filled states, over all its element's atoms, and its marks are the means around their 10% and 90% points. Its count includes its share of the bonds, so a formally empty shell has one too.", "What a shell has below the lowest energy that is counted, as in the 2s bands of N, O and F, is left out, so its count can be short.", "Energies are from the Fermi level, and states are counted down to −12 eV, or −17 for Ge 4s. A shell may have gaps between its marks, so its centre is a mean and needn't be a level. Weight in a distant band can pull a mark far out, and the centre too.", "Densities of states are of both spins, and are converged to about 5%, except beside narrow peaks and in dips. Those at the Fermi level are averaged over about 0.1 eV, so beside a steep edge they take in its tail.", "The rest of the states lies in shells that aren't named, such as most elements' outer s, or in no orbital, as between the atoms. Most metals' empty p shells aren't projected on, so their neighbours' counts and shares take in part of that weight.", "The d shell of La is wide enough to take in part of the neighbours' states, so its weight in the filled states and at the Fermi level can be too high.", "The f shell of La is empty in the free atom, so its count is mixed in from other states, and its weight in the filled states and at the Fermi level depends much on the projection.", "The remaining notes are on the crystal's structure and ground state.", "A non-collinear magnetic order, of which none was calculated, may be lower.", "r²SCAN can give a metal moments that are too large, or that the real one lacks, and can choose the wrong order."], "caution": "The crystal's structure or ground state is in some doubt; see the notes after the results.", "structure": {"cell": {"a": 11.266, "b": 4.009, "c": 7.102, "beta": 127.53}, "sites": [["La", "4i", 0.4478, 0, 0.7152], ["Co", "4i", 0.1872, 0, 0.0782], ["Ge", "4i", 0.1777, 0, 0.7328], ["N", "2a", 0, 0, 0]], "relaxed_in": "r²SCAN", "starting_structure": "a calculated one from the Alexandria database"}, "values": {"filled_shells": {"La 5d": {"electrons_per_atom": 2.0, "centre_eV": -2.67, "lower_mark_eV": -7.3, "upper_mark_eV": -0.5}, "La 4f": {"electrons_per_atom": 0.2, "centre_eV": -1.94, "lower_mark_eV": -5.4, "upper_mark_eV": -0.2}, "Co 3d": {"electrons_per_atom": 7.7, "centre_eV": -2.23, "lower_mark_eV": -4.4, "upper_mark_eV": -0.7}, "Ge 4s": {"electrons_per_atom": 1.4, "centre_eV": -8.84, "lower_mark_eV": -9.7, "upper_mark_eV": -5.7}, "Ge 4p": {"electrons_per_atom": 2.9, "centre_eV": -2.77, "lower_mark_eV": -4.4, "upper_mark_eV": -0.8}, "N 2p": {"electrons_per_atom": 4.0, "centre_eV": -4.58, "lower_mark_eV": -5.9, "upper_mark_eV": -1.8}}, "states_at_the_fermi_level_per_eV_per_atom": 0.42, "mean_states_per_eV_per_atom_in_ranges_from_the_fermi_level": {"−1.5 to 0 eV": 0.82, "−0.3 to 0 eV": 0.54, "0 to 0.3 eV": 0.57, "0 to 1.5 eV": 0.63}, "shares_at_the_fermi_level_percent": {"Co 3d": 37, "La 5d": 26, "Ge 4p": 21, "La 4f": 5, "N 2p": 5, "Ge 4s": 1, "the rest": 5}, "states_at_the_fermi_level_per_eV_per_atom_of_its_element": {"La 5d": 0.38, "La 4f": 0.076, "Co 3d": 0.53, "Ge 4s": 0.02, "Ge 4p": 0.3, "N 2p": 0.14}}, "ground_state": {"method": "r²SCAN", "program": "our DFT code", "energy_above_hull_meV_per_atom": 58, "magnetic_order": "ferromagnetic", "kind_of_order_is_decided_in_this_method": false}, "notes_on_the_results": {"notes": ["Within 1.5 eV of the Fermi level the density of states, per eV and atom and averaged over about 0.1 eV, is highest (1.37) at −1.05 eV. It stays above half of that from −1.43 to −0.68 eV. Within 1.5 eV of the Fermi level it is lowest (0.42) at the Fermi level.", "The remaining notes are on the crystal's structure and ground state.", "The magnetic order is undecided, since the lowest states are too close to rank with confidence."]}, "run_times": {"this_property": ["Our DFT code, r²SCAN single point with density of states (7 atoms, 10×10×10 k-mesh, 19×19×19 k-mesh for the density of states, spin-polarised): 2.7 min on 16 vCPUs (AMD EPYC)."]}}